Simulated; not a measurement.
{"formula": "Mg(VO)4(PO4)4", "space_group": "P1", "property": "electric field gradients and quadrupole couplings", "method": {"name": "r²SCAN+U (U = 1 eV on V)", "program": "dft", "known_error": "In our tests on 74 crystals, none a known magnet or with a U, 83 quadrupole couplings lay typically 10% from the measured ones, but small ones can be far off, and in four salts with nearly degenerate d orbitals Fe's Mössbauer splittings were mostly 1.6 to 3 times too large."}, "notes": ["The gradients are for atoms at rest. Vzz is the tensor's principal value of largest size. A coupling is the size of eQVzz/h, for the isotope's tabulated quadrupole moment Q (Stone, IAEA, INDC(NDS)-0833, 2021). A site's number counts its element's sites in the structure's order.", "The gradients are those of the magnetic state, whose order, uneven filling of the orbitals or slight distortion can give a site a gradient or an asymmetry that the structure's symmetry forbids. Where it makes a site's atoms differ, the largest is given. An NQR line leaves out the hyperfine field of that order, which would split it.", "The remaining notes are on the crystal's structure and ground state.", "r²SCAN+U can choose the wrong magnetic order, or give one to a crystal that really has none.", "A U can give moments to a compound with one d electron that really has none, as it does the metal SrVO₃, and VO₂, whose ions really pair."], "caution": "Some of these results are doubtful; see the notes after them.", "structure": {"cell": {"a": 5.125, "b": 7.371, "c": 10.141, "alpha": 69.65, "beta": 88.53, "gamma": 69.73}, "sites": [["Mg", "1a", -0.0025, -0.0034, -0.0019], ["V", "1a", 0.3752, 0.2984, 0.9698], ["V", "1a", 0.378, 0.7869, 0.7199], ["V", "1a", 0.4852, 0.8059, 0.2448], ["V", "1a", 0.9652, 0.3022, 0.455], ["P", "1a", 0.1045, 0.5844, 0.1628], ["P", "1a", 0.7263, 0.0864, 0.7391], ["P", "1a", 0.8084, 0.0904, 0.2551], ["P", "1a", 0.9942, 0.5615, 0.6639], ["O", "1a", 0.0331, 0.9398, 0.8], ["O", "1a", 0.0683, 0.4264, 0.5758], ["O", "1a", 0.0644, 0.4346, 0.8206], ["O", "1a", 0.1033, 0.9324, 0.2837], ["O", "1a", 0.1388, 0.4541, 0.0715], ["O", "1a", 0.1511, 0.4435, 0.3191], ["O", "1a", 0.1486, 0.7189, 0.6234], ["O", "1a", 0.2084, 0.0813, 0.5246], ["O", "1a", 0.3093, 0.7024, 0.1235], ["O", "1a", 0.3171, 0.0789, 0.0359], ["O", "1a", 0.4572, 0.5903, 0.8633], ["O", "1a", 0.5356, 0.9603, 0.7608], ["O", "1a", 0.5913, 0.9938, 0.3107], ["O", "1a", 0.6215, 0.5932, 0.3777], ["O", "1a", 0.6558, 0.2055, 0.842], ["O", "1a", 0.6782, 0.6971, 0.6289], ["O", "1a", 0.7042, 0.2276, 0.5866], ["O", "1a", 0.736, 0.1995, 0.0906], ["O", "1a", 0.7898, 0.2565, 0.3188], ["O", "1a", 0.8159, 0.7644, 0.1255]], "relaxed_in": "r²SCAN+U (U = 1 eV on V)", "starting_structure": "a calculated one from the Materials Project"}, "values": {"sites": {"Mg": {"Vzz_1e21_V_per_m2": 1.0, "asymmetry": 0.88, "isotope": "25Mg", "quadrupole_coupling_size_MHz": 4.8, "highest_NQR_line_MHz": 1.29}, "V1": {"Vzz_1e21_V_per_m2": 7.2, "asymmetry": 0.25, "Vzz_axis": "towards a neighbouring O", "isotope": "51V", "quadrupole_coupling_size_MHz": 9.06, "highest_NQR_line_MHz": 1.93}, "V2": {"Vzz_1e21_V_per_m2": -3.69, "asymmetry": 0.72, "Vzz_axis": "at 41° to its shortest bond (to O)", "isotope": "51V", "quadrupole_coupling_size_MHz": 4.64, "highest_NQR_line_MHz": 0.94}, "V3": {"Vzz_1e21_V_per_m2": 5.25, "asymmetry": 0.46, "Vzz_axis": "at 13° to its shortest bond (to O)", "isotope": "51V", "quadrupole_coupling_size_MHz": 6.61, "highest_NQR_line_MHz": 1.39}, "V4": {"Vzz_1e21_V_per_m2": -5.79, "asymmetry": 0.23, "Vzz_axis": "towards a neighbouring O", "isotope": "51V", "quadrupole_coupling_size_MHz": 7.28, "highest_NQR_line_MHz": 1.55}, "P1": {"Vzz_1e21_V_per_m2": 1.6, "asymmetry": 0.76}, "P2": {"Vzz_1e21_V_per_m2": -1.98, "asymmetry": 0.31}, "P3": {"Vzz_1e21_V_per_m2": -2.54, "asymmetry": 0.32}, "P4": {"Vzz_1e21_V_per_m2": -2.24, "asymmetry": 0.83}, "O1": {"Vzz_1e21_V_per_m2": 8.9, "asymmetry": 0.71, "isotope": "17O", "quadrupole_coupling_size_MHz": 5.51, "highest_NQR_line_MHz": 1.53}, "O2": {"Vzz_1e21_V_per_m2": 10.4, "asymmetry": 0.2, "isotope": "17O", "quadrupole_coupling_size_MHz": 6.45, "highest_NQR_line_MHz": 1.92}, "O3": {"Vzz_1e21_V_per_m2": 9.52, "asymmetry": 0.33, "isotope": "17O", "quadrupole_coupling_size_MHz": 5.89, "highest_NQR_line_MHz": 1.73}, "O4": {"Vzz_1e21_V_per_m2": 10.3, "asymmetry": 0.25, "isotope": "17O", "quadrupole_coupling_size_MHz": 6.38, "highest_NQR_line_MHz": 1.89}, "O5": {"Vzz_1e21_V_per_m2": 10.1, "asymmetry": 0.18, "isotope": "17O", "quadrupole_coupling_size_MHz": 6.26, "highest_NQR_line_MHz": 1.86}, "O6": {"Vzz_1e21_V_per_m2": 10.0, "asymmetry": 0.29, "isotope": "17O", "quadrupole_coupling_size_MHz": 6.19, "highest_NQR_line_MHz": 1.83}, "O7": {"Vzz_1e21_V_per_m2": 9.53, "asymmetry": 0.19, "isotope": "17O", "quadrupole_coupling_size_MHz": 5.9, "highest_NQR_line_MHz": 1.76}, "O8": {"Vzz_1e21_V_per_m2": -1.31, "asymmetry": 0.48, "isotope": "17O", "quadrupole_coupling_size_MHz": 0.813, "highest_NQR_line_MHz": 0.234}, "O9": {"Vzz_1e21_V_per_m2": 8.86, "asymmetry": 0.58, "isotope": "17O", "quadrupole_coupling_size_MHz": 5.48, "highest_NQR_line_MHz": 1.56}, "O10": {"Vzz_1e21_V_per_m2": 1.23, "asymmetry": 0.97, "isotope": "17O", "quadrupole_coupling_size_MHz": 0.761, "highest_NQR_line_MHz": 0.202}, "O11": {"Vzz_1e21_V_per_m2": -0.72, "asymmetry": 0.28, "isotope": "17O", "quadrupole_coupling_size_MHz": 0.444, "highest_NQR_line_MHz": 0.131}, "O12": {"Vzz_1e21_V_per_m2": 10.7, "asymmetry": 0.1, "isotope": "17O", "quadrupole_coupling_size_MHz": 6.61, "highest_NQR_line_MHz": 1.98}, "O13": {"Vzz_1e21_V_per_m2": 8.99, "asymmetry": 0.32, "isotope": "17O", "quadrupole_coupling_size_MHz": 5.56, "highest_NQR_line_MHz": 1.64}, "O14": {"Vzz_1e21_V_per_m2": 0.81, "asymmetry": 0.32, "isotope": "17O", "quadrupole_coupling_size_MHz": 0.5, "highest_NQR_line_MHz": 0.147}, "O15": {"Vzz_1e21_V_per_m2": 9.53, "asymmetry": 0.19, "isotope": "17O", "quadrupole_coupling_size_MHz": 5.9, "highest_NQR_line_MHz": 1.76}, "O16": {"Vzz_1e21_V_per_m2": 9.68, "asymmetry": 0.24, "isotope": "17O", "quadrupole_coupling_size_MHz": 5.99, "highest_NQR_line_MHz": 1.78}, "O17": {"Vzz_1e21_V_per_m2": 9.99, "asymmetry": 0.13, "isotope": "17O", "quadrupole_coupling_size_MHz": 6.18, "highest_NQR_line_MHz": 1.85}, "O18": {"Vzz_1e21_V_per_m2": 9.05, "asymmetry": 0.35, "isotope": "17O", "quadrupole_coupling_size_MHz": 5.6, "highest_NQR_line_MHz": 1.64}, "O19": {"Vzz_1e21_V_per_m2": 10.0, "asymmetry": 0.13, "isotope": "17O", "quadrupole_coupling_size_MHz": 6.19, "highest_NQR_line_MHz": 1.85}, "O20": {"Vzz_1e21_V_per_m2": 8.97, "asymmetry": 0.76, "isotope": "17O", "quadrupole_coupling_size_MHz": 5.55, "highest_NQR_line_MHz": 1.53}}}, "ground_state": {"method": "r²SCAN+U", "program": "dft", "energy_above_hull_meV_per_atom": 40, "magnetic_order": "ferromagnetic", "kind_of_order_is_decided_in_this_method": false}, "notes_on_the_results": {"notes": ["By Löwdin's projections, V1's d orbitals hold 3.13 electrons, and dxy + dx²−y² − (dxz + dyz)/2 − dz² is +0.43, with z along the axis of Vzz; V3's d orbitals hold 3.19 electrons, and dxy + dx²−y² − (dxz + dyz)/2 − dz² is +0.30, with z along the axis of Vzz; V4's d orbitals hold 3.09 electrons, and dxy + dx²−y² − (dxz + dyz)/2 − dz² is −0.31, with z along the axis of Vzz. These counts move charge from anions to cations, so they compare only between sites with like neighbours, and to about 0.03 electron. A positive imbalance makes Vzz more positive, but uneven p orbitals, which aren't counted, often outweigh it.", "Where the asymmetry is near 1, Vzz's sign and axis say little.", "The remaining notes are on the crystal's structure and ground state.", "The magnetic order is undecided, since the lowest states are too close to rank with confidence.", "The electrons with a U may settle in several states, and this is the lowest that a search found in this cell."]}, "run_times": {"this_property": ["r²SCAN+U single point with electric field gradients (29 atoms, 120 k-points, spin-polarised): 91 s on 16 vCPUs (AMD EPYC).", "r²SCAN+U single point (29 atoms, 120 k-points, spin-polarised): 2.1 min on 16 vCPUs (AMD EPYC).", "Together these used 57 vCPU-minutes."]}}